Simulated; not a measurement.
{"formula": "La2Ir5Ga4", "space_group": "Fmmm", "property": "Mössbauer parameters", "of": {"nucleus": "193Ir"}, "method": {"name": "r²SCAN", "program": "dft", "known_error": "These runs use's own PAW data, which differ from the ground state's."}, "notes": ["Spin–orbit coupling is left out, which can move the gradients at and beside Ir. In our tests it moved some heavy elements' by next to nothing, and Bi's in Bi₂Se₃ by over half."], "values": {"sites": {"Ir1": {"isomer_shift_mm_per_s": -0.12, "quadrupole_splitting_mm_per_s": -1.57, "Vzz_1e21_V_per_m2": -9.31, "asymmetry": 0.78, "Vzz_axis": "along b"}, "Ir2": {"isomer_shift_mm_per_s": -0.29, "quadrupole_splitting_mm_per_s": -3.55, "Vzz_1e21_V_per_m2": -22.4, "asymmetry": 0.4, "Vzz_axis": "towards a neighbouring Ir"}, "Ir3": {"isomer_shift_mm_per_s": 0.26, "quadrupole_splitting_mm_per_s": -5.27, "Vzz_1e21_V_per_m2": -32.0, "asymmetry": 0.65, "Vzz_axis": "along a"}}, "mean_isomer_shift_mm_per_s": -0.04}, "structure": {"cell": {"a": 5.719, "b": 9.693, "c": 14.888}, "sites": [["La", "8i", 0, 0, 0.3753], ["Ir", "4a", 0, 0, 0], ["Ir", "8e", 0.25, 0.25, 0], ["Ir", "8f", 0.25, 0.25, 0.25], ["Ga", "16m", 0, 0.1585, 0.13]], "relaxed_in": "r²SCAN", "starting_structure": "a calculated one from the Alexandria database"}, "ground_state": {"method": "r²SCAN", "program": "dft", "energy_above_hull_meV_per_atom": 36, "magnetic_order": "none"}, "notes_on_the_results": {"notes": ["The parameters are for atoms at rest. Velocities are for the γ ray of 73 keV. The splitting has the sign of eQVzz, for the ground level's tabulated quadrupole moment Q of +751 mb (Stone, IAEA, INDC(NDS)-0833, 2021). A site's number counts its element's sites in the structure's order.", "By Löwdin's projections in the DFT code, Ir1's d orbitals hold 8.05 electrons, and dxy + dx²−y² − (dxz + dyz)/2 − dz² is +0.17, with z along the axis of Vzz; Ir2's d orbitals hold 8.10 electrons, and dxy + dx²−y² − (dxz + dyz)/2 − dz² is +0.17, with z along the axis of Vzz; Ir3's d orbitals hold 8.15 electrons, and dxy + dx²−y² − (dxz + dyz)/2 − dz² is +0.19, with z along the axis of Vzz. These counts move charge from anions to cations, so they compare only between sites with like neighbours, and to about 0.03 electron. A positive imbalance makes Vzz more positive, but uneven p orbitals, which aren't counted, often outweigh it.", "The isomer shift is against Ir metal, from the density at the nucleus by a straight line that is fitted to the measured shifts of 7 sites. So few sites make the known error itself unsure, and five of them are complex ions, which we calculated in salts of our own choice."]}, "run_times": {"this_property": ["r²SCAN single point with electric field gradients (11 atoms, 980 k-points): 58 s on 4 vCPUs (Intel Xeon).", "r²SCAN single point with electric field gradients on a coarser k-mesh as a check (11 atoms, 448 k-points): 35 s on 4 vCPUs (Intel Xeon).", "r²SCAN single point (11 atoms, 448 k-points): 55 s on 4 vCPUs (AMD EPYC).", "Together these used 9.9 vCPU-minutes."]}}